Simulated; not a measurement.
{"formula": "Sr2NbO3N", "space_group": "Cmcm", "property": "effective masses", "method": {"name": "r²SCAN without spin–orbit coupling or phonons, as the bare bands' conductivity masses, averaged over each edge's carriers at 300 K", "program": "The DFT code and BoltzTraP2 26.3.1", "known_error": "In our tests against HSE06 with spin–orbit coupling, r²SCAN's mean masses were 8% off for the electrons of 12 semiconductors and 13% off for the holes of nine, which were mostly too light."}, "notes": ["A carrier's mass is the harmonic mean over directions.", "The distance to the next band is the least at one k-point, among the states within 0.1 eV of the edge.", "Values are capped at 50 mₑ. A heavier mass is only rough, and the interpolation's noise can make it far too light.", "Coordinates of k are in the reciprocal axes of the conventional cell."], "structure": {"cell": {"a": 12.493, "b": 5.794, "c": 5.724}, "sites": [["Sr", "8g", 0.144, 0.2265, 0.25], ["Nb", "4c", 0, 0.7305, 0.25], ["O", "4a", 0, 0, 0], ["O", "8g", 0.1609, 0.7747, 0.25], ["N", "4b", 0, 0.5, 0]], "relaxed_in": "r²SCAN", "starting_structure": "a calculated one from the Open Quantum Materials Database"}, "values": {"electron_mass_mₑ": 0.3, "electron_masses_by_direction_mₑ": {"along c": 0.16, "along b": 0.29, "along a": "over 50"}, "electron_density_of_states_mass_mₑ": 1.1, "effective_density_of_conduction_states_at_300_K_per_cm3": 2.9e+19, "conduction_bottom_at": "zone-boundary point k = (1, 0, 0)", "distance_to_the_next_conduction_band_eV": 1.11, "hole_mass_mₑ": 0.49, "hole_masses_by_direction_mₑ": {"along c": 0.21, "along b": 0.69, "along a": "over 50"}, "hole_density_of_states_mass_mₑ": 1.7, "effective_density_of_valence_states_at_300_K_per_cm3": 5.7e+19, "valence_top_at": "Γ", "distance_to_the_next_valence_band_eV": 0.83}, "ground_state": {"method": "r²SCAN", "program": "dft", "energy_above_hull_meV_per_atom": 0, "magnetic_order": "none"}, "notes_on_the_results": {"notes": ["Electrons, whose edge lies at the zone-boundary point k = (1, 0, 0): 0.16 mₑ along c, 0.29 along b and 360 along a, with a harmonic mean of 0.30. Their density-of-states mass, with all bands and valleys, is 1.10 mₑ. At the edge's own wavevector, the next band lies 1.64 eV higher. Among the states within 0.1 eV of the edge, that vertical distance falls to about 1.11 eV.", "The valence band comes within 0.02 eV of its top at the zone-boundary point k = (1, 0, 0) too.", "Holes, whose edge lies at Γ: 0.21 mₑ along c, 0.69 along b and 2900 along a, with a harmonic mean of 0.49. Their band comes within 0.02 eV of that edge at the zone-boundary point k = (1, 0, 0), where the gap counts as direct. Their density-of-states mass, with all bands and valleys, is 1.73 mₑ. At the edge's own wavevector, the next band lies 0.88 eV lower. Among the states within 0.1 eV of the edge, that vertical distance falls to about 0.83 eV.", "The remaining notes are on the crystal's structure and ground state.", "At its size, the gap in r²SCAN is typically 20 to 40% too narrow, by our tests, and can be under half the real one."]}, "run_times": {"this_property": ["r²SCAN single point with band energies, 6 runs (14 atoms, 120 k-points): from 8 s (bands at 58 k-points) to 15 s (bands at 320 k-points) on 16 vCPUs (AMD EPYC), summing to 67 s.", "r²SCAN single point with band energies (14 atoms, 120 k-points, bands at 1 k-point): 11 s on 4 vCPUs (AMD EPYC).", "BoltzTraP2, band interpolation and Boltzmann transport (14 atoms, 2 bands, 626 irreducible k-points): 22 s on 4 vCPUs (Intel Xeon).", "Together these used 20 vCPU-minutes."]}}